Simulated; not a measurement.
{"formula": "Ca2AgZn7", "space_group": "P-4m2", "property": "electric field gradients and quadrupole couplings", "method": {"name": "r²SCAN", "program": "dft", "known_error": "In our tests on 74 crystals, 83 quadrupole couplings of various elements lay typically 10% from the measured ones, and within 25% four times in five, though small ones can be far off."}, "caution": "Some of these results are doubtful; see the notes after them.", "values": {"sites": null}, "structure": {"cell": {"a": 4.159, "c": 10.93}, "sites": [["Ca", "2g", 0, 0.5, 0.2563], ["Ag", "1a", 0, 0, 0], ["Zn", "1b", 0.5, 0.5, 0], ["Zn", "1c", 0.5, 0.5, 0.5], ["Zn", "1d", 0, 0, 0.5], ["Zn", "2g", 0, 0.5, 0.6321], ["Zn", "2g", 0, 0.5, 0.8577]], "relaxed_in": "r²SCAN", "starting_structure": "a calculated one from the Alexandria database"}, "ground_state": {"method": "r²SCAN", "program": "dft", "energy_above_hull_meV_per_atom": 37, "magnetic_order": "none"}, "notes_on_the_results": {"notes": ["The gradients are for atoms at rest. Vzz is the tensor's principal value of largest size, in 10²¹ V/m², and η its asymmetry. C_Q is the size of eQVzz/h, for ⁶⁷Zn, which has spin 5/2 and Q = +122 mb (Stone, IAEA, INDC(NDS)-0833, 2021). A site's number counts its element's sites in the structure's order. None is given as a value, since a gradient at Zn didn't settle.", "At Zn1, Vzz = −1.54 along c and η = 0, so ⁶⁷Zn has C_Q = 4.55 MHz and its highest NQR line at 1.37 MHz.", "At Zn2, Vzz = −1.29 along c and η = 0, so ⁶⁷Zn has C_Q = 3.82 MHz and its highest NQR line at 1.15 MHz.", "At Zn3, Vzz = −1.03 along c and η = 0, so ⁶⁷Zn has C_Q = 3.04 MHz and its highest NQR line at 0.913 MHz.", "The gradient at Zn4 didn't settle, since its Vzz of about −0.57 changes by 0.20 on a coarser mesh of k-points.", "At Zn5, Vzz = −2.09 along c (towards a neighbouring Zn) and η = 0.07, so ⁶⁷Zn has C_Q = 6.15 MHz and its highest NQR line at 1.84 MHz. A coarser mesh of k-points changes it by 6%.", "Vzz at other sites: Ca +0.94, Ag −0.62.", "At another element's site that isn't called unsure, a coarser mesh of k-points may change the gradient by up to a quarter, or by 0.04 × 10²¹ V/m² where it is small."]}, "run_times": {"this_property": ["r²SCAN single point with electric field gradients (10 atoms, 2,000 k-points): 24 s on 16 vCPUs (AMD EPYC).", "r²SCAN single point with electric field gradients (10 atoms, 968 k-points): 66 s on 4 vCPUs (AMD EPYC).", "Together these used 11 vCPU-minutes."]}}